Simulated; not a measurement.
{"formula": "Rb3Zn2VF9", "space_group": "P-3m1", "property": "relaxed structure and formation energy", "method": {"name": "r²SCAN+U (U = 1 eV on V)", "program": "dft", "known_error": "On oxides and halides with a U in our tests, it missed measured formation enthalpies by 0.03 eV per atom and volumes by 1% on average. Its competing phases and elements may have used any of our builds. Put on one zero, their energies agreed within 0.13 meV per atom in nine of ten, but about one magnetic run in fifty ended in another state."}, "notes": ["A learned potential took the relaxation's first steps, and DFT finished it. No distortion of lower symmetry was looked for, except any that an order of spins or orbitals brings, so the crystal may be unstable against one.", "The hull is built from a list of measured and predicted phases of these elements, in the same method. Most of those were relaxed by a learned potential and then loosely by DFT, which in a few left the potential's cell as it was.", "The energies of the metals with a U, and of O₂, F₂ and Cl₂, each have a shift that is fitted to measured formation enthalpies.", "In our tests on fluorides of Cr and Co, the method favoured the metal's higher valence by about 0.2 eV per metal atom, which bears on the energy above the hull.", "A label such as Rb1 counts that element's sites, in the structure's order.", "The formation energy is relative to bcc Rb, hcp Zn, V's fitted energy and F₂'s fitted energy.", "Our list of phases has no other structure of this formula, so none was compared.", "In our tests on five chlorides and bromides, the gap in r²SCAN with a U was up to 1.5 eV too narrow. We have tested no fluoride, whose gap may be several eV too narrow.", "r²SCAN+U can choose the wrong magnetic order, or give one to a crystal that really has none."], "caution": "Some of these results are doubtful; see the notes after them.", "structure": {"cell": {"a": 5.844, "c": 7.159}, "sites": [["Rb", "1a", 0, 0, 0], ["Rb", "2d", "1/3", "2/3", 0.3329], ["Zn", "2d", "1/3", "2/3", 0.836], ["V", "1b", 0, 0, 0.5], ["F", "3e", 0.5, 0, 0], ["F", "6i", 0.1691, 0.8309, 0.67]], "relaxed_in": "r²SCAN+U (U = 1 eV on V)", "before_relaxation": {"source": "a calculated one from the Alexandria database", "space_group": "P-3m1", "cell": {"a": 5.958, "c": 7.304}, "sites": [["Rb", "1a", 0, 0, 0], ["Rb", "2d", "1/3", "2/3", 0.3327], ["Zn", "2d", "1/3", "2/3", 0.8358], ["V", "1b", 0, 0, 0.5], ["F", "3e", 0.5, 0, 0], ["F", "6i", 0.169, 0.831, 0.67]]}}, "values": {"formation_energy_eV_per_atom": -2.91, "energy_above_hull_meV_per_atom": 1, "band_gap_eV": 1.98, "gap_is_direct": false, "least_direct_gap_eV": 2.04, "density_g_per_cm3": 4.78, "volume_Å3_per_atom": 14.11, "magnetic_order": "ferromagnetic", "kind_of_order_is_decided_in_this_method": false, "net_moment_μB_per_formula_unit": 3.0, "dimensions_of_bonding": 3, "is_polar": false, "nearest_neighbours_Å": {"Zn–F": 2.04, "V–F": 2.1, "Rb–F": 2.92}, "neighbours": {"Rb1": "12 F at 2.92 Å [RbF₁₂ cuboctahedron]", "Rb2": "12 F (9 at 2.92 and 3 at 2.93 Å) [RbF₁₂ cuboctahedron]", "Zn": "6 F (3 at 2.04 and 3 at 2.06 Å) [ZnF₆ octahedron]", "V": "6 F at 2.10 Å [VF₆ octahedron]", "F1": "2 Zn at 2.06 Å (180° apart) and 4 Rb at 2.92 Å", "F2": "1 Zn at 2.04 Å, 1 V at 2.10 Å (Zn–F–V 180°) and 4 Rb (3 at 2.92 and 1 at 2.93 Å)"}, "shortest_distances_of_other_pairs_Å": {"Rb–Zn": 3.56, "Rb–V": 3.58}, "lowest_mixture_of_other_formulas": [{"formula": "RbZnF3", "space_group": "Pm-3m", "share_of_atoms": 0.667, "formation_energy_eV_per_atom": -2.83, "structure_is_by_analogy": true}, {"formula": "RbVF3", "space_group": "Pm-3m", "share_of_atoms": 0.333, "formation_energy_eV_per_atom": -3.074, "structure_is_from": "the Materials Project"}], "energy_above_that_mixture_meV_per_atom": 1}, "notes_on_the_results": {"notes": ["The lowest orders that were compared lie within 1 meV per magnetic atom of each other, so in this method the crystal would order only below about 10 K, if at all, unless other pairs of spins couple more strongly.", "Through its 6 F, Zn shares corners with 3 Zn (Zn–F–Zn 180°) and 3 V. Through its 6 F, V shares corners with 6 Zn. That count leaves out Rb.", "The magnetic order is undecided, since the lowest states are too close to rank with confidence.", "The gap depends on the order: in r²SCAN+U and on the same k-points, another state, with opposed spins and no net moment, has a gap that is 0.07 eV wider.", "Occupations of the d shells' natural orbitals, out of 1 for each spin, with U = 1 eV on V: V, majority 1.00 × 3, 0.11 × 2 and minority 0.09 × 2, 0.04 × 3.", "The band gap is indirect, from L to Γ. Both edges of the gap belong to the majority spin. The least direct gap within one spin lies at Γ."]}, "run_times": {"relaxation_and_ground_state": ["The learned potential PET-OMat, first guess at the structure, which DFT may not use (15 atoms): 10 s on 4 vCPUs (AMD EPYC).", "r²SCAN+U single point, 6 runs: from 8 s (15 atoms, 36 k-points, spin-polarised, light settings) to 20 s (30 atoms, 24 k-points, spin-polarised, light settings) on 4 vCPUs (Intel Xeon), summing to 80 s.", "r²SCAN+U single point, 4 runs (spin-polarised): from 9 s (15 atoms, 288 k-points) to 57 s (30 atoms, 144 k-points) on 16 vCPUs (Intel Xeon), summing to 98 s.", "r²SCAN+U relaxation (15 atoms, 4×4×4 k-mesh, spin-polarised, 6 steps): 10 s on 16 vCPUs (Intel Xeon).", "r²SCAN+U single point with band energies, 2 runs (15 atoms, 288 k-points, spin-polarised): 11 s (bands at 16 k-points) and 19 s (bands at 39 k-points) on 16 vCPUs (Intel Xeon).", "Together these used 43 vCPU-minutes."]}}